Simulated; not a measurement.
{"formula": "PdAu15", "space_group": "P-6m2", "property": "plasma frequency and Fermi velocity", "method": {"name": "r²SCAN", "program": "The DFT code and BoltzTraP2 26.3.1", "known_error": "In our tests on 28 metals, its plasma frequencies missed the measured ones by 13% in the median and were mostly too high, most of all in the magnets Fe and FeSn, at 1.7 and 2.6 times the measured."}, "notes": ["BoltzTraP2 interpolated the bands from 7700 irreducible k-points. The sums over the Fermi surface are at 300 K, without spin–orbit coupling. The plasma frequency is Drude's, unscreened. All electrons are taken to have one mean free path λ, which isn't calculated. Correlations that make electrons heavier are left out."], "structure": {"cell": {"a": 5.758, "c": 9.695}, "sites": [["Pd", "1a", 0, 0, 0], ["Au", "1b", 0, 0, 0.5], ["Au", "2h", "1/3", "2/3", 0.2499], ["Au", "3j", 0.4997, 0.5003, 0], ["Au", "3k", 0.5004, 0.4996, 0.5], ["Au", "6n", 0.8342, 0.1658, 0.247]], "relaxed_in": "r²SCAN", "starting_structure": "a calculated one from the Alexandria database"}, "values": {"plasma_frequency_eV": 7.71, "rms_fermi_velocity_1e5_m_per_s": 12.0, "resistivity_times_mean_free_path_1e-16_ohm_m2": 10.2, "lowest_plasma_frequency_eV": 7.68, "highest_plasma_frequency_eV": 7.73, "resistivity_times_mean_free_path_along_best_axis_1e-16_ohm_m2": 10.2, "resistivity_times_mean_free_path_along_worst_axis_1e-16_ohm_m2": 10.3}, "ground_state": {"method": "r²SCAN", "program": "dft", "energy_above_hull_meV_per_atom": 9, "magnetic_order": "none"}, "notes_on_the_results": {"notes": ["The plasma frequency is 7.73 eV in the ab plane and 7.68 along c, with a root mean square of 7.71. On their own k-mesh, these sums have 0.28 states per eV and atom at the Fermi level.", "The resistivity times λ is 10.2 × 10⁻¹⁶ Ω m² in the ab plane and 10.3 along c, with a harmonic mean of 10.2."]}, "run_times": {"this_property": ["r²SCAN single point with band energies (16 atoms, 196 k-points, bands at 30 k-points): 41 s on 4 vCPUs (AMD EPYC).", "r²SCAN single point with band energies, 29 runs (16 atoms, 196 k-points): from 28 s (bands at 76 k-points) to 4.3 min (bands at 593 k-points) on 16 vCPUs, summing to 47 min.", "BoltzTraP2, band interpolation and Boltzmann transport, 6 runs (16 atoms): from 14 s (6 bands, 30 irreducible k-points) to 89 s (8 bands, 2,800 irreducible k-points) on 4 vCPUs (AMD EPYC), summing to 3.0 min.", "BoltzTraP2, band interpolation and Boltzmann transport (16 atoms, 8 bands, 7,700 irreducible k-points): 7.3 min on 32 vCPUs (AMD EPYC).", "Together these used 17 vCPU-hours."]}}